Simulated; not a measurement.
{"formula": "NiV2O6", "space_group": "C2/m", "property": "Bader charges", "method": {"name": "r²SCAN+U (U = 2.4 eV on Ni and 1 eV on V), with Bader's analysis of the density", "program": "our DFT code", "known_error": "In our tests on over 100 crystals, our DFT code's and VASP's mean charges of an element differed by 0.01 e in the median, and by about 0.3 e at most, in perchlorates, where our DFT code's match a calculation with all the electrons."}, "notes": ["Sites are numbered by element in the order of the structure's list, and are given only where an element's atoms differ by 0.05 e or more.", "A Bader charge is not an oxidation state: in a salt it's usually smaller, and in an alloy it also counts how the atoms share the space.", "Our own script averages the atoms' charges, and gives any maximum of the density on a bond between two like atoms of a non-metal or metalloid to those atoms.", "The remaining notes are on the crystal's structure and ground state.", "In our tests on oxides of divalent Mn or Ni, the gap in r²SCAN with a U was mostly too narrow, by up to 1.8 eV.", "r²SCAN+U can choose the wrong magnetic order, or give one to a crystal that really has none."], "caution": "The crystal's structure or ground state is in some doubt; see the notes after the results.", "structure": {"cell": {"a": 9.295, "b": 3.416, "c": 6.719, "beta": 111.31}, "sites": [["Ni", "2a", 0, 0, 0], ["V", "4i", 0.1959, 0, 0.663], ["O", "4i", 0.0415, 0, 0.7319], ["O", "4i", 0.31, 0, 0.437], ["O", "4i", 0.351, 0, 0.8896]], "relaxed_in": "r²SCAN+U (U = 2.4 eV on Ni and 1 eV on V)", "starting_structure": "a calculated one from the Open Quantum Materials Database"}, "values": {"mean_charges_e": {"Ni": 1.44, "V": 2.33, "O": -1.02}, "charges_of_unlike_sites_e": {"O1": -0.96, "O2": -1.11, "O3": -0.99}, "mean_basin_volumes_Å3": {"Ni": 9.2, "V": 6.7, "O": 12.8}}, "ground_state": {"method": "r²SCAN+U", "program": "our DFT code", "energy_above_hull_meV_per_atom": 11, "magnetic_order": "antiferromagnetic", "kind_of_order_is_decided_in_this_method": false}, "notes_on_the_results": {"notes": ["The remaining notes are on the crystal's structure and ground state.", "Another structure of this formula, a measured one (COD 2002496) in space group P-1, lies 11 meV per atom below the crystal.", "The magnetic order is undecided, since the lowest states are too close to rank with confidence.", "The gap depends on the order: in r²SCAN+U and on the same k-points, another state, with a net moment of 2.0 μB per formula unit, has a gap that is 0.14 eV narrower."]}, "run_times": {"this_property": ["Our DFT code, r²SCAN+U single point with Bader charges (18 atoms, 225 k-points, spin-polarised): 38 s on 16 vCPUs (AMD EPYC)."]}}